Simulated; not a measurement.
{"formula": "AsSe", "space_group": "P2_12_12_1", "property": "band gap", "method": {"name": "HSE06, without phonons or spin–orbit coupling, but for the values that name the coupling", "program": "dft", "known_error": "In our tests on 150 semiconductors to which it gave 1 to 4 eV, HSE06 missed the measured gap by 0.3 eV on average, and was up to about 1 eV too narrow in ionic ones."}, "notes": ["HSE06's band edges were sought on its k-mesh, at points where the ground state's bands lie at or near their edges, and where its own levels pointed to a narrower gap. So a place that symmetry doesn't fix is usually taken from those bands, and is only rough.", "Coordinates of k are in the reciprocal axes of the conventional cell."], "caution": "The crystal's structure or ground state is in some doubt; see the notes after the results.", "structure": {"cell": {"a": 5.803, "b": 6.967, "c": 10.94}, "sites": [["As", "4a", 0.0697, 0.1264, 0.1966], ["As", "4a", 0.2128, 0.584, 0.1401], ["Se", "4a", 0.101, 0.8795, 0.4329], ["Se", "4a", 0.1501, 0.6521, 0.789]], "relaxed_in": "r²SCAN+rVV10", "starting_structure": "a calculated one from the Alexandria database"}, "values": {"band_gap_eV": 1.34, "gap_type": "indirect", "valence_top_at": "Γ", "conduction_bottom_at": "near k = (0, 0.38, 0)", "least_direct_gap_eV": 1.61, "least_direct_gap_at": "near k = (0, 0.33, 0)", "band_gap_with_spin_orbit_eV": 1.31}, "measured": ["Measured on As50Se50 (amorphous): optical gap 1.55 eV (298 K, glass; edge at 15% transmission, 0.178 cm thick (absorption about 8 cm-1), optical transmission).", "Measured on As50Se50 (amorphous): optical gap 1.55 eV (298 K, photon energy where absorption coefficient is about 8 cm-1, optical transmission)."], "ground_state": {"method": "r²SCAN+rVV10", "program": "dft", "energy_above_hull_meV_per_atom": 115, "band_gap_eV": 0.86, "magnetic_order": "none"}, "notes_on_the_results": {"notes": ["The gap with spin–orbit coupling is HSE06's, less the 0.03 eV that the coupling takes from the gap in r²SCAN on this structure.", "The remaining notes are on the crystal's structure and ground state.", "The crystal's relaxation moved far from the starting structure.", "Another structure of this formula, a measured one (COD 9013605) in space group P2_1/c, made of separate As₄Se₄ molecules, lies 110 meV per atom below the crystal."]}, "run_times": {"this_property": ["HSE06 single point with band energies (16 atoms, 54 k-points, bands at 8 k-points): 59 s on 32 vCPUs (Intel Xeon).", "r²SCAN single point, 2 runs (16 atoms): 15 s (24 k-points) and 32 s (96 k-points) on 4 vCPUs (AMD EPYC).", "r²SCAN single point with band energies, 3 runs (16 atoms, 24 k-points): from 12 s (bands at 31 k-points) to 16 s (bands at 58 k-points) on 16 vCPUs (AMD EPYC), summing to 41 s.", "r²SCAN single point with band energies (16 atoms, 24 k-points, bands at 22 k-points): 37 s on 4 vCPUs (AMD EPYC).", "r²SCAN+SOC single point with band energies (16 atoms, 24 k-points, with a search for the band edges over many further k-points): 3.6 min on 16 vCPUs (Intel Xeon).", "Together these used 1.8 vCPU-hours.", "Of these, the runs added for a study of the band edges with spin–orbit coupling (methods run: r²SCAN, r²SCAN+SOC) used 74 vCPU-minutes.", "A calculation may also rest on runs that weren't added for it."]}}